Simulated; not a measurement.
{"formula": "RhAl", "space_group": "Pm-3m", "property": "dilute substitutional solute", "of": {"solute": "In"}, "method": {"name": "r²SCAN supercell, relaxed in a fixed cell and corrected for its strain", "program": "dft", "known_error": "In pure non-magnetic metals, plain r²SCAN missed 22 measured heats of solution by 0.13 eV on average and up to 0.5, 32 changes of volume by 0.6 Å³ and up to 3.8, with transition metals' the worst, and 18 bindings with a vacancy by 0.07 eV and up to 0.2, and all three heats at saturation were 0.3 to 0.7 eV too high; no compound was checked."}, "notes": ["One atom of In took the place of one of Al or Rh in a supercell of 64 atoms that repeats every 10.3 Å, and the atoms were relaxed in the fixed cell. Each of two unlike sites was calculated."], "structure": {"cell": {"a": 2.978}, "sites": [["Rh", "1a", 0, 0, 0], ["Al", "1b", 0.5, 0.5, 0.5]], "relaxed_in": "r²SCAN", "starting_structure": "a calculated one from the Materials Project"}, "values": {"replaces": "Al", "heat_of_solution_from_its_element_eV": -0.41, "chemical_potential_of_the_replaced_atom_for_that_heat_from_its_element_eV": -2.33, "heat_of_solution_at_saturation_eV": 0.62, "change_of_volume_Å3_per_solute_atom": 7.3, "strongest_binding_with_a_neighbouring_vacancy_that_is_not_rare_at_that_chemical_potential_eV": 0.17, "that_vacancy_is_of": "Al"}, "ground_state": {"method": "r²SCAN", "program": "dft", "energy_above_hull_meV_per_atom": 0, "magnetic_order": "none"}, "notes_on_the_results": {"notes": ["Its heat of solution on Al is −0.41 eV, counted from tetragonal In (space group I4/mmm), so dissolving it gives off heat. That is for the growth of the host that favours the solute most, with a chemical potential, counted from the element at 0 K, of −2.33 eV for Al, in equilibrium with elemental Rh. The heat would be 2.48 eV on Rh, in the growth that favours each. So those differences needn't be site preferences. The In prefers the site of Al to that of Rh by 4.92 eV where the host is grown poorest in Al, and the site of Al to that of Rh by 0.86 eV where it is poorest in Rh. At saturation the heat on Al is 0.62 eV, with chemical potentials, counted from the elements at 0 K, of −1.03 eV for In and −2.33 eV for Al, in equilibrium with solid RhIn from the Materials Project. The higher the heat at saturation, the less dissolves.", "With the In on Al, relaxing moves the nearest atoms: 8 Rh by 0.07 Å outwards; 6 Al by 0.02 Å outwards. The In stays on the site, and as nearest neighbours has 8 Rh at 2.64 Å and 6 Al at 3.00 Å. By the cell's stress and the host's bulk modulus, each atom of In would swell the crystal by 7.3 Å³, or 55% of a mean atom's volume. For the fixed cell's strain, 0.03 eV has been taken off its energy there. This state has no moments, and no run started with one on the solute.", "On Rh the In would change the volume by +10.1 Å³, and has 8 Al at 2.69 Å and 6 Rh at 2.96 Å.", "Its binding energy with a vacancy of Al at 2.98 Å is 0.17 eV, so they attract. There the In, which is on Al, moves 0.10 Å towards the empty site. With other neighbours it is 0.42 eV for Rh at 2.58 Å. Each is counted from the solute and the vacancy in cells of their own, with every cell corrected for its strain. A lone vacancy takes −0.20 eV on Al and 2.01 eV on Rh, in the growth for which the heat of solution is given. A kind that takes over 0.3 eV more than the cheapest is rare, and its binding doesn't count.", "No site between the atoms was calculated. Each cell was relaxed again after the In, or a lone vacancy's neighbour, had been pushed 0.3 Å off its place, so that no symmetry could hold it. That gained no more than 0.02 eV. A lower form may still have been missed. Zero-point motion and the entropy of vibrations are left out."]}, "run_times": {"this_property": ["Choice of a supercell: 5 s on 16 vCPUs (AMD EPYC).", "r²SCAN single point, 3 runs (2 atoms, 6,912 k-points): 6 to 7 s each on 4 vCPUs (AMD EPYC), summing to 19 s.", "r²SCAN single point, 12 runs: from 18 s (63 atoms, 3×3×3 k-mesh, spin-polarised) to 95 s (63 atoms, 6×6×6 k-mesh) on 16 vCPUs (AMD EPYC), summing to 7.7 min.", "r²SCAN relaxation in a fixed cell, 18 runs (3×3×3 k-mesh): from 9 s to 91 s (both of those: 63 atoms, 5 steps) on 16 vCPUs (AMD EPYC), summing to 11 min.", "Together these used 5.1 vCPU-hours.", "Its runs, timed or not, include those on the perfect crystal, but not any shared ones behind its elements' energies and its competing phases."]}}